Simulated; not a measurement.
{"formula": "Sc5AsS4", "space_group": "Immm", "property": "vacancy", "of": {"defect": "As vacancy", "charge": 0}, "method": {"name": "r²SCAN supercell, relaxed in a fixed cell", "program": "dft", "known_error": "In 25 pure metals the vacancy's energy was 0.3 eV from the measured one on average and up to 1.1 eV off; no alloy or metallic compound was checked, and of magnetic compounds only two oxides, whose O vacancies were 0.3 and 0.9 eV too high."}, "notes": ["It is in a supercell of 60 atoms that repeats every 11.2 Å.", "In the compound the chemical potential of As is at most its element's, and wherever it is lower, the vacancy costs less by as much."], "values": {"formation_energy_with_its_atom_put_in_its_element_eV": 3.38, "the_same_with_no_atom_moved_eV": 3.48, "element_as": "black As (space group Cmce, not its usual form)", "change_of_net_moment_muB": 0.0}, "structure": {"cell": {"a": 3.726, "b": 5.267, "c": 18.601}, "sites": [["Sc", "2a", 0, 0, 0], ["Sc", "4i", 0, 0, 0.2004], ["Sc", "4i", 0, 0, 0.3975], ["As", "2d", 0.5, 0, 0.5], ["S", "4j", 0.5, 0, 0.1011], ["S", "4j", 0.5, 0, 0.2984]], "relaxed_in": "r²SCAN", "starting_structure": "a calculated one from the Alexandria database"}, "ground_state": {"method": "r²SCAN", "program": "dft", "energy_above_hull_meV_per_atom": 13, "magnetic_order": "none"}, "notes_on_the_results": {"notes": ["Relaxing moves the nearest atoms: 6 Sc by 0.01 Å outwards on average.", "A learned potential (PET-OMat) gave DFT its first guess, and found no other low minimum by pushing the atoms around this vacancy."]}, "run_times": {"this_property": ["The learned potential PET-OMat, relaxations of a supercell with a vacancy (59 atoms, 1 defect position): 21 s on 16 vCPUs (Intel Xeon).", "r²SCAN relaxation in a fixed cell, 2 runs (3×3×3 k-mesh, 4 steps): 64 s (59 atoms) and 73 s (60 atoms) on 16 vCPUs (Intel Xeon).", "r²SCAN single point, 5 runs: from 35 s (10 atoms, 1,080 k-points) to 4.0 min (59 atoms, 180 k-points) on 16 vCPUs, summing to 9.0 min.", "r²SCAN single point (10 atoms, 162 k-points): 26 s on 4 vCPUs (Intel Xeon Platinum 8488C).", "Together these used 3.1 vCPU-hours.", "Its runs, timed or not, include those on the perfect crystal, but not any shared ones behind its element's energy."]}}